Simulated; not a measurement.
{"material": "β-Ga₂O₃/β-Al₀.₂₅Ga₁.₇₅O₃ on β-Al₀.₂₅Ga₁.₇₅O₃(010)", "family": "junctions of β-Ga₂O₃'s alloys", "design": {"substrate": "beta-Al0.25Ga1.75O3", "face": "010", "first": "beta-Ga2O3", "second": "beta-Al0.25Ga1.75O3"}, "junction": "β-Ga₂O₃/β-Al₀.₂₅Ga₁.₇₅O₃ on β-Al₀.₂₅Ga₁.₇₅O₃(010)", "structure": "β-gallia", "substrate": "β-Al₀.₂₅Ga₁.₇₅O₃", "face": "(010)", "method": {"program": "dft", "version": "0.2.0 for most permittivities and relaxations of superlattices", "settings": "PAW at 520 eV. Each layer is relaxed in r²SCAN as a strained bulk crystal. Its band edges are those of a dielectric-dependent hybrid, which is PBE0 with its share of exact exchange set once to the inverse of the layer's electronic permittivity in r²SCAN. r²SCAN adds the shifts from a finer k-mesh and from spin–orbit coupling. The potentials at the atoms of an r²SCAN superlattice line up the two layers, whose middles are held while the interfaces relax, and the barriers are the mean of its two interfaces'."}, "check_against_measurements": {"summary": "The barrier for electrons was compared with 10 measured junctions of β-(Al,Ga)₂O₃ on β-Ga₂O₃ (Bhuiyan et al., 2020, 2021 and 2023; Wakabayashi et al., 2018), each a valence offset from photoemission plus measured gaps, with up to 52% Al, which was rounded to eighths. Its mean error was 0.07 eV in a value and 0.12 eV in a change between two junctions, but nine of the ten come from one laboratory and are uncertain by 0.15 to 0.2 eV, and four are on (100), which isn't offered here since its calculated value depends by up to 0.2 eV on where the alloy's cell is cut. The barrier for holes, on which the type of alignment rests, failed its check, and the face's effect, alloys with In or more Al, other substrates and the gaps are unchecked.", "properties": {"barrier for electrons": {"bar": "met", "least_change_taken_as_resolved": "0.2 eV"}}, "failed": {"barrier for holes": "an error in a change of 0.133 eV, against a bar of 0.06 and 0.125 for predicting no change"}}, "warnings": "An alloy is one small ordered cell, the interfaces are undoped, and the atoms don't vibrate. Whether a layer could be grown, or would relax its strain, separate or take another structure, is untested.", "definitions": "The barrier for electrons is the second layer's conduction edge less the first's, and that for holes is the first's valence edge less the second's. Of the four methods, the last is the result, and the only one that the check against measurements speaks of. The substrate only sets the lattice in the plane. Strain is positive under tension, against a lattice that in an alloy is interpolated linearly between calculated ones.", "barriers_from_the_first_layer_into_the_second_eV": {"r²SCAN": {"electrons": 0.217, "holes": -0.083}, "HSE06": {"electrons": 0.205, "holes": -0.079}, "dielectric-dependent hybrid": {"electrons": 0.234, "holes": -0.031}, "that hybrid with spin–orbit coupling": {"electrons": 0.234, "holes": -0.03}}, "calculated_alignment": "between straddling and staggered, as one barrier is under 0.1 eV", "layers": [{"material": "β-Ga₂O₃", "is_an_ordered_model_of_an_alloy": false, "strains_along_the_cell_vectors_in_the_plane_percent": [-0.41, -0.46], "principal_strains_in_the_plane_percent": [-0.48, -0.41], "strain_along_the_growth_percent": 0.27, "mean_bonds_A": {"Ga–O": 1.994, "Ga–O in tetrahedra": 1.841}, "electronic_permittivity_r2scan": 3.76, "share_of_exact_exchange": 0.266, "orbitals_of_the_edges_r2scan": {"valence": {"O 2p": 0.986, "Ga 4p": 0.005, "Ga 3d": 0.007}, "conduction": {"O 2s": 0.32, "O 2p": 0.01, "Ga 4s": 0.66, "Ga 4p": 0.01}}, "gap_eV": {"r²SCAN": 3.076, "HSE06": 4.225, "dielectric-dependent hybrid": 5.106, "that hybrid with spin–orbit coupling": 5.107}, "structure_before_relaxing_A": {"symbols": ["O", "O", "O", "O", "O", "O", "O", "O", "O", "O", "O", "O", "Ga", "Ga", "Ga", "Ga", "Ga", "Ga", "Ga", "Ga"], "cell": [[5.785, 0.0, 0.0], [-2.9179, 11.843862, 0.0], [0.0, 0.0, 3.047079]], "positions": [[0.154896, 1.954237, 0.0], [2.752158, 2.048988, 0.0], [0.039466, 5.874555, 0.0], [2.827633, 5.969306, 0.0], [0.114941, 9.794874, 0.0], [2.712203, 9.889625, 0.0], [4.286583, 0.047375, 1.523539], [1.573892, 3.872943, 1.523539], [4.171153, 3.967694, 1.523539], [-1.304054, 7.876168, 1.523539], [1.293208, 7.970919, 1.523539], [-1.419484, 11.796486, 1.523539], [2.976424, 4.026913, 0.0], [-0.109324, 7.816949, 0.0], [1.349626, 1.895018, 1.523539], [1.517474, 9.948844, 1.523539], [4.336464, 1.065948, 0.0], [-1.469364, 10.777914, 0.0], [-0.010414, 4.855983, 1.523539], [2.877514, 6.987878, 1.523539]]}, "structure_after_relaxing_A": {"symbols": ["O", "O", "O", "O", "O", "O", "O", "O", "O", "O", "O", "O", "Ga", "Ga", "Ga", "Ga", "Ga", "Ga", "Ga", "Ga"], "cell": [[5.785, 0.0, 0.0], [-2.9179, 11.843862, 0.0], [0.0, 0.0, 3.047164]], "positions": [[0.150551, 1.952329, -0.0], [2.751075, 2.05019, -0.0], [0.031508, 5.878118, -0.0], [2.835592, 5.965744, -0.0], [0.116024, 9.793672, -0.0], [2.716549, 9.891533, -0.0], [4.294542, 0.043813, 1.523582], [1.574974, 3.871741, 1.523582], [4.175499, 3.969602, 1.523582], [-1.3084, 7.87426, 1.523582], [1.292125, 7.972121, 1.523582], [-1.427442, 11.800049, 1.523582], [2.973762, 4.039016, -0.0], [-0.106662, 7.804845, 0.0], [1.352288, 1.882915, 1.523582], [1.514812, 9.960947, 1.523582], [4.333182, 1.069778, -0.0], [-1.466082, 10.774084, 0.0], [-0.007132, 4.852153, 1.523582], [2.874232, 6.991709, 1.523582]]}}, {"material": "β-Al₀.₂₅Ga₁.₇₅O₃", "is_an_ordered_model_of_an_alloy": true, "strains_along_the_cell_vectors_in_the_plane_percent": [0.0, 0.0], "principal_strains_in_the_plane_percent": [0.0, 0.0], "strain_along_the_growth_percent": -0.18, "mean_bonds_A": {"Al–O": 1.942, "Ga–O": 1.993, "Ga–O in tetrahedra": 1.843}, "electronic_permittivity_r2scan": 3.66, "share_of_exact_exchange": 0.273, "orbitals_of_the_edges_r2scan": {"valence": {"O 2p": 0.985, "Ga 4p": 0.005, "Ga 3d": 0.006}, "conduction": {"O 2s": 0.314, "O 2p": 0.026, "Al 3s": 0.039, "Ga 4s": 0.607, "Ga 4p": 0.013}}, "gap_eV": {"r²SCAN": 3.211, "HSE06": 4.351, "dielectric-dependent hybrid": 5.309, "that hybrid with spin–orbit coupling": 5.31}, "structure_before_relaxing_A": {"symbols": ["O", "O", "O", "O", "O", "O", "O", "O", "O", "O", "O", "O", "Al", "Ga", "Ga", "Ga", "Ga", "Ga", "Ga", "Ga"], "cell": [[5.785, 0.0, 0.0], [-2.9179, 11.843862, 0.0], [0.0, 0.0, 3.023]], "positions": [[0.154896, 1.954237, 0.0], [2.752158, 2.048988, 0.0], [0.039466, 5.874555, 0.0], [2.827633, 5.969306, 0.0], [0.114941, 9.794874, 0.0], [2.712203, 9.889625, 0.0], [4.286583, 0.047375, 1.5115], [1.573892, 3.872943, 1.5115], [4.171153, 3.967694, 1.5115], [-1.304054, 7.876168, 1.5115], [1.293208, 7.970919, 1.5115], [-1.419484, 11.796486, 1.5115], [2.976424, 4.026913, 0.0], [-0.109324, 7.816949, 0.0], [1.349626, 1.895018, 1.5115], [1.517474, 9.948844, 1.5115], [4.336464, 1.065948, 0.0], [-1.469364, 10.777914, 0.0], [-0.010414, 4.855983, 1.5115], [2.877514, 6.987878, 1.5115]]}, "structure_after_relaxing_A": {"symbols": ["O", "O", "O", "O", "O", "O", "O", "O", "O", "O", "O", "O", "Al", "Ga", "Ga", "Ga", "Ga", "Ga", "Ga", "Ga"], "cell": [[5.785, 0.0, 0.0], [-2.9179, 11.843862, 0.0], [0.0, 0.0, 3.017484]], "positions": [[0.157082, 1.990999, 0.0], [2.77587, 2.116999, 0.0], [0.026928, 5.853687, 0.0], [2.831387, 5.894978, 0.0], [0.114387, 9.785463, 0.0], [2.722528, 9.902598, 0.0], [4.29579, 0.057468, 1.508742], [1.608932, 3.893944, 1.508742], [4.114843, 3.992403, 1.508742], [-1.323788, 7.848258, 1.508742], [1.297678, 7.954128, 1.508742], [-1.413045, 11.827394, 1.508742], [2.962351, 4.040322, 0.0], [-0.109235, 7.778723, 0.0], [1.374997, 1.91109, 1.508742], [1.513877, 9.958215, 1.508742], [4.33982, 1.100389, 0.0], [-1.459147, 10.781283, 0.0], [-0.02691, 4.808947, 1.508742], [2.86665, 6.941329, 1.508742]]}}], "superlattice": {"thicknesses_A": {"β-Al₀.₂₅Ga₁.₇₅O₃": 10.6, "β-Ga₂O₃": 10.7}, "atoms_held": [2, 5, 9, 12, 16, 19, 22, 25, 29, 32, 36, 39, 44, 47, 50, 53, 58, 61, 64, 67, 71, 74, 78, 81, 85, 88, 93, 96, 100, 103, 107, 110, 113, 116, 121, 124, 127, 130, 135, 138], "structure_before_relaxing_A": {"symbols": ["O", "O", "O", "O", "O", "O", "O", "O", "O", "O", "O", "O", "O", "O", "O", "O", "O", "O", "O", "O", "O", "O", "O", "O", "O", "O", "O", "O", "O", "O", "O", "O", "O", "O", "O", "O", "O", "O", "O", "O", "O", "O", "Al", "Al", "Al", "Al", "Ga", "Ga", "Ga", "Ga", "Ga", "Ga", "Ga", "Ga", "Ga", "Ga", "Ga", "Ga", "Ga", "Ga", "Ga", "Ga", "Ga", "Ga", "Ga", "Ga", "Ga", "Ga", "Ga", "Ga", "O", "O", "O", "O", "O", "O", "O", "O", "O", "O", "O", "O", "O", "O", "O", "O", "O", "O", "O", "O", "O", "O", "O", "O", "O", "O", "O", "O", "O", "O", "O", "O", "O", "O", "O", "O", "O", "O", "O", "O", "O", "O", "Ga", "Ga", "Ga", "Ga", "Ga", "Ga", "Ga", "Ga", "Ga", "Ga", "Ga", "Ga", "Ga", "Ga", "Ga", "Ga", "Ga", "Ga", "Ga", "Ga", "Ga", "Ga", "Ga", "Ga", "Ga", "Ga", "Ga", "Ga"], "cell": [[5.785, 0.0, 0.0], [-2.9179, 11.843862, 0.0], [0.0, 0.0, 21.226268]], "positions": [[0.157082, 1.990999, 0.0], [0.157082, 1.990999, 3.017484], [0.157082, 1.990999, 6.034968], [0.157082, 1.990999, 9.052452], [2.77587, 2.116999, 3.017484], [2.77587, 2.116999, 6.034968], [2.77587, 2.116999, 9.052452], [0.026928, 5.853687, 0.0], [0.026928, 5.853687, 3.017484], [0.026928, 5.853687, 6.034968], [0.026928, 5.853687, 9.052452], [2.831387, 5.894978, 3.017484], [2.831387, 5.894978, 6.034968], [2.831387, 5.894978, 9.052452], [0.114387, 9.785463, 0.0], [0.114387, 9.785463, 3.017484], [0.114387, 9.785463, 6.034968], [0.114387, 9.785463, 9.052452], [2.722528, 9.902598, 3.017484], [2.722528, 9.902598, 6.034968], [2.722528, 9.902598, 9.052452], [4.29579, 0.057468, 1.508742], [4.29579, 0.057468, 4.526226], [4.29579, 0.057468, 7.54371], [1.608932, 3.893944, 1.508742], [1.608932, 3.893944, 4.526226], [1.608932, 3.893944, 7.54371], [1.608932, 3.893944, 10.561194], [4.114843, 3.992403, 1.508742], [4.114843, 3.992403, 4.526226], [4.114843, 3.992403, 7.54371], [-1.323788, 7.848258, 1.508742], [-1.323788, 7.848258, 4.526226], [-1.323788, 7.848258, 7.54371], [-1.323788, 7.848258, 10.561194], [1.297678, 7.954128, 1.508742], [1.297678, 7.954128, 4.526226], [1.297678, 7.954128, 7.54371], [-1.413045, 11.827394, 1.508742], [-1.413045, 11.827394, 4.526226], [-1.413045, 11.827394, 7.54371], [-1.413045, 11.827394, 10.561194], [2.962351, 4.040322, 0.0], [2.962351, 4.040322, 3.017484], [2.962351, 4.040322, 6.034968], [2.962351, 4.040322, 9.052452], [-0.109235, 7.778723, 3.017484], [-0.109235, 7.778723, 6.034968], [-0.109235, 7.778723, 9.052452], [1.374997, 1.91109, 1.508742], [1.374997, 1.91109, 4.526226], [1.374997, 1.91109, 7.54371], [1.513877, 9.958215, 1.508742], [1.513877, 9.958215, 4.526226], [1.513877, 9.958215, 7.54371], [1.513877, 9.958215, 10.561194], [4.33982, 1.100389, 0.0], [4.33982, 1.100389, 3.017484], [4.33982, 1.100389, 6.034968], [4.33982, 1.100389, 9.052452], [-1.459147, 10.781283, 3.017484], [-1.459147, 10.781283, 6.034968], [-1.459147, 10.781283, 9.052452], [-0.02691, 4.808947, 1.508742], [-0.02691, 4.808947, 4.526226], [-0.02691, 4.808947, 7.54371], [2.86665, 6.941329, 1.508742], [2.86665, 6.941329, 4.526226], [2.86665, 6.941329, 7.54371], [2.86665, 6.941329, 10.561194], [0.150551, 1.952329, 12.084776], [0.150551, 1.952329, 15.13194], [0.150551, 1.952329, 18.179104], [2.751075, 2.05019, 12.084776], [2.751075, 2.05019, 15.13194], [2.751075, 2.05019, 18.179104], [2.751075, 2.05019, 0.0], [0.031508, 5.878118, 12.084776], [0.031508, 5.878118, 15.13194], [0.031508, 5.878118, 18.179104], [2.835592, 5.965744, 12.084776], [2.835592, 5.965744, 15.13194], [2.835592, 5.965744, 18.179104], [2.835592, 5.965744, 0.0], [0.116024, 9.793672, 12.084776], [0.116024, 9.793672, 15.13194], [0.116024, 9.793672, 18.179104], [2.716549, 9.891533, 12.084776], [2.716549, 9.891533, 15.13194], [2.716549, 9.891533, 18.179104], [2.716549, 9.891533, 0.0], [4.294542, 0.043813, 10.561194], [4.294542, 0.043813, 13.608358], [4.294542, 0.043813, 16.655522], [4.294542, 0.043813, 19.702686], [1.574974, 3.871741, 13.608358], [1.574974, 3.871741, 16.655522], [1.574974, 3.871741, 19.702686], [4.175499, 3.969602, 10.561194], [4.175499, 3.969602, 13.608358], [4.175499, 3.969602, 16.655522], [4.175499, 3.969602, 19.702686], [-1.3084, 7.87426, 13.608358], [-1.3084, 7.87426, 16.655522], [-1.3084, 7.87426, 19.702686], [1.292125, 7.972121, 10.561194], [1.292125, 7.972121, 13.608358], [1.292125, 7.972121, 16.655522], [1.292125, 7.972121, 19.702686], [-1.427442, 11.800049, 13.608358], [-1.427442, 11.800049, 16.655522], [-1.427442, 11.800049, 19.702686], [2.973762, 4.039016, 12.084776], [2.973762, 4.039016, 15.13194], [2.973762, 4.039016, 18.179104], [-0.106662, 7.804845, 12.084776], [-0.106662, 7.804845, 15.13194], [-0.106662, 7.804845, 18.179104], [-0.106662, 7.804845, 0.0], [1.352288, 1.882915, 10.561194], [1.352288, 1.882915, 13.608358], [1.352288, 1.882915, 16.655522], [1.352288, 1.882915, 19.702686], [1.514812, 9.960947, 13.608358], [1.514812, 9.960947, 16.655522], [1.514812, 9.960947, 19.702686], [4.333182, 1.069778, 12.084776], [4.333182, 1.069778, 15.13194], [4.333182, 1.069778, 18.179104], [-1.466082, 10.774084, 12.084776], [-1.466082, 10.774084, 15.13194], [-1.466082, 10.774084, 18.179104], [-1.466082, 10.774084, 0.0], [-0.007132, 4.852153, 10.561194], [-0.007132, 4.852153, 13.608358], [-0.007132, 4.852153, 16.655522], [-0.007132, 4.852153, 19.702686], [2.874232, 6.991709, 13.608358], [2.874232, 6.991709, 16.655522], [2.874232, 6.991709, 19.702686]]}, "structure_after_relaxing_A": {"symbols": ["O", "O", "O", "O", "O", "O", "O", "O", "O", "O", "O", "O", "O", "O", "O", "O", "O", "O", "O", "O", "O", "O", "O", "O", "O", "O", "O", "O", "O", "O", "O", "O", "O", "O", "O", "O", "O", "O", "O", "O", "O", "O", "Al", "Al", "Al", "Al", "Ga", "Ga", "Ga", "Ga", "Ga", "Ga", "Ga", "Ga", "Ga", "Ga", "Ga", "Ga", "Ga", "Ga", "Ga", "Ga", "Ga", "Ga", "Ga", "Ga", "Ga", "Ga", "Ga", "Ga", "O", "O", "O", "O", "O", "O", "O", "O", "O", "O", "O", "O", "O", "O", "O", "O", "O", "O", "O", "O", "O", "O", "O", "O", "O", "O", "O", "O", "O", "O", "O", "O", "O", "O", "O", "O", "O", "O", "O", "O", "O", "O", "Ga", "Ga", "Ga", "Ga", "Ga", "Ga", "Ga", "Ga", "Ga", "Ga", "Ga", "Ga", "Ga", "Ga", "Ga", "Ga", "Ga", "Ga", "Ga", "Ga", "Ga", "Ga", "Ga", "Ga", "Ga", "Ga", "Ga", "Ga"], "cell": [[5.785, 0.0, 0.0], [-2.9179, 11.843862, 0.0], [0.0, 0.0, 21.226268]], "positions": [[0.158791, 1.964627, -0.008786], [0.158926, 1.984518, 3.012934], [0.157082, 1.990999, 6.034968], [0.15832, 1.97075, 9.053718], [2.775965, 2.117488, 3.013488], [2.77587, 2.116999, 6.034968], [2.773638, 2.109648, 9.050299], [0.030517, 5.8698, -0.0022], [0.02739, 5.854752, 3.01641], [0.026928, 5.853687, 6.034968], [0.032406, 5.868489, 9.048116], [2.828938, 5.896855, 3.014276], [2.831387, 5.894978, 6.034968], [2.832261, 5.901632, 9.059067], [0.113607, 9.787576, -0.008994], [0.113912, 9.784724, 3.016159], [0.114387, 9.785463, 6.034968], [0.114787, 9.788743, 9.054853], [2.72074, 9.90497, 3.014623], [2.722528, 9.902598, 6.034968], [2.720515, 9.899838, 9.058841], [4.292396, 0.054591, 1.502039], [4.29579, 0.057468, 4.526226], [4.294977, 0.056319, 7.544324], [1.603995, 3.893211, 1.503956], [1.608932, 3.893944, 4.526226], [1.60719, 3.893926, 7.54324], [1.592007, 3.881792, 10.521004], [4.111461, 4.000738, 1.510586], [4.114843, 3.992403, 4.526226], [4.113936, 3.996794, 7.53796], [-1.324692, 7.850148, 1.504185], [-1.323788, 7.848258, 4.526226], [-1.324431, 7.851369, 7.544343], [-1.316203, 7.85939, 10.567947], [1.29801, 7.957905, 1.504155], [1.297678, 7.954128, 4.526226], [1.298623, 7.957557, 7.544156], [-1.412345, 11.819502, 1.501449], [-1.413045, 11.827394, 4.526226], [-1.413181, 11.821819, 7.546609], [-1.418153, 11.813879, 10.573905], [2.954829, 4.03995, 0.010567], [2.961334, 4.040701, 3.01974], [2.962351, 4.040322, 6.034968], [2.955338, 4.038264, 9.035567], [-0.110235, 7.781049, 3.014954], [-0.109235, 7.778723, 6.034968], [-0.108162, 7.790056, 9.052807], [1.373926, 1.902661, 1.501063], [1.374997, 1.91109, 4.526226], [1.374901, 1.904049, 7.545707], [1.514924, 9.958885, 1.502783], [1.513877, 9.958215, 4.526226], [1.514785, 9.960132, 7.54508], [1.514284, 9.959197, 10.571413], [4.333757, 1.091924, -0.012989], [4.338769, 1.096572, 3.01303], [4.33982, 1.100389, 6.034968], [4.334829, 1.094332, 9.058173], [-1.459179, 10.780661, 3.015349], [-1.459147, 10.781283, 6.034968], [-1.461565, 10.778765, 9.058207], [-0.029182, 4.816543, 1.503386], [-0.02691, 4.808947, 4.526226], [-0.027879, 4.812993, 7.545318], [2.865862, 6.94237, 1.503298], [2.86665, 6.941329, 4.526226], [2.866573, 6.942998, 7.544042], [2.87017, 6.964482, 10.558971], [0.15026, 1.970218, 12.086746], [0.150551, 1.952329, 15.13194], [0.149883, 1.966004, 18.180527], [2.754658, 2.05764, 12.084733], [2.751075, 2.05019, 15.13194], [2.754117, 2.058163, 18.18146], [2.773288, 2.109224, -0.004798], [0.025677, 5.862478, 12.081009], [0.031508, 5.878118, 15.13194], [0.023929, 5.863747, 18.18699], [2.834011, 5.958393, 12.092909], [2.835592, 5.965744, 15.13194], [2.832823, 5.9598, 18.173967], [2.830706, 5.903966, -0.014525], [0.11531, 9.789729, 12.08648], [0.116024, 9.793672, 15.13194], [0.11514, 9.789297, 18.180852], [2.718141, 9.897111, 12.090929], [2.716549, 9.891533, 15.13194], [2.716581, 9.897577, 18.177032], [2.718917, 9.89929, -0.013797], [4.295628, 0.05044, 10.569304], [4.295178, 0.044489, 13.60944], [4.294542, 0.043813, 16.655522], [4.292079, 0.049977, 19.699954], [1.57731, 3.871425, 13.607223], [1.574974, 3.871741, 16.655522], [1.588271, 3.880815, 19.748134], [4.14457, 3.982808, 10.506506], [4.175765, 3.965229, 13.603697], [4.175499, 3.969602, 16.655522], [4.142238, 3.984467, 19.76161], [-1.307026, 7.871269, 13.60867], [-1.3084, 7.87426, 16.655522], [-1.315519, 7.859628, 19.701157], [1.29547, 7.963289, 10.567929], [1.292065, 7.969958, 13.60824], [1.292125, 7.972121, 16.655522], [1.294725, 7.963309, 19.700447], [-1.426138, 11.80524, 13.611456], [-1.427442, 11.800049, 16.655522], [-1.418425, 11.812248, 19.696358], [2.983064, 4.039699, 12.067724], [2.973762, 4.039016, 15.13194], [2.982233, 4.040771, 18.195093], [-0.107387, 7.792662, 12.084511], [-0.106662, 7.804845, 15.13194], [-0.108614, 7.794817, 18.182188], [-0.109267, 7.791411, -0.005808], [1.362318, 1.897018, 10.570421], [1.354069, 1.889814, 13.610404], [1.352288, 1.882915, 16.655522], [1.361127, 1.896699, 19.699466], [1.513921, 9.959493, 13.609969], [1.514812, 9.960947, 16.655522], [1.513677, 9.959153, 19.697405], [4.337891, 1.075046, 12.090454], [4.333182, 1.069778, 15.13194], [4.336504, 1.072557, 18.176655], [-1.462834, 10.776867, 12.090753], [-1.466082, 10.774084, 15.13194], [-1.463425, 10.775108, 18.179224], [-1.462702, 10.778864, -0.012231], [-0.01676, 4.829596, 10.558751], [-0.006355, 4.847427, 13.610473], [-0.007132, 4.852153, 16.655522], [-0.018443, 4.832375, 19.711526], [2.874805, 6.990148, 13.609467], [2.874232, 6.991709, 16.655522], [2.870064, 6.966006, 19.709948]]}}, "run_times": ["r²SCAN relaxation of a strained layer in the DFT code, 2 runs (20 atoms): 21 to 49 s each on 16 vCPUs (AMD EPYC).", "r²SCAN bands and permittivity of a strained layer in the DFT code, 2 runs (20 atoms): 116 to 200 s each on 16 vCPUs (Intel Xeon).", "r²SCAN, HSE06, dielectric-dependent hybrid and spin–orbit levels of a strained layer in the DFT code, 2 runs (20 atoms): 137 to 144 s each on 16 vCPUs (AMD EPYC, Intel Xeon).", "r²SCAN relaxation of the superlattice (140 atoms): 334 s on 16 vCPUs (Intel Xeon)."]}